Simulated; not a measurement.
{"material": "amorphous SiO₂/largely crystalline HfO₂ with an oxide layer of 50% Gd and 50% Ho", "family": "dipole layers between amorphous silica and largely crystalline hafnia", "design": {"dopant": "Ho", "codopant": "Gd", "share": 50}, "added_cations_1e14_per_cm2": {"Gd": 3.63, "Ho": 3.63}, "method": "Learned potentials made this structure. NEP89 quenched the two films, and PET-MAD relaxed them, and then, with every mass set to 25 u, melted the middle of the stack at 5000 K, held it at 3200 K for 4.5 ps, cooled it to 1400 K in 9 ps and then to 100 K, and relaxed it. r²SCAN in VASP at 420 eV (PAW, Γ point, dipole correction) then relaxed it for up to 12 steps, towards 0.12 eV/Å. Atoms tagged 0 stayed where the potentials put them, and those tagged 2 moved as one body. A threshold shift is the vacuum step of a blank, which is the same stack with a layer of HfO₂, less this stack's. The learned potential is poor for open 4f shells, so it melted Y in place of Gd, and only the DFT relaxation tells the two apart. There Gd is trivalent, with its 4f electrons held in the core, so their levels are left out of the gap. The learned potential is poor for open 4f shells, so it melted Y in place of Ho, and only the DFT relaxation tells the two apart. There Ho is trivalent, with its 4f electrons held in the core, so their levels are left out of the gap. Our DFT code has no PAW file of Eu, Gd or Yb with 4f in the core, so VASP calculated these cells. The undoped ones are our DFT code's.", "check_against_measurements": "This method missed its check: for six elements, differences between mean shifts were 0.32 V off, where 0.25 was allowed and predicting no change gives 0.44. That supports a large change's direction, and not its size. The other quantities are unchecked. Measured with Gd alone, in other stacks: about −0.35 V from a cap of unknown dose, though +0.11 V without the gate's silicon overlayer (Caraveo-Frescas et al., Applied Physics Letters, 2012). No measured shift was compared for Ho.", "limits": "There is no silicon channel, gate metal or fixed charge, and the layer was put at the interface by hand. The potentials have no explicit long-range electrostatics. PET-MAD's energies favour large dipoles more than r²SCAN's do, so it probably exaggerates differences between layers. The slab's free faces can set its gap. The melt's height is fixed by an assumed volume for each oxide, which the added thickness mostly repeats.", "note": "This is one small glass. Its step scatters from glass to glass by 0.6 to 1.2 V, depending on the layer, so only the mean of many is a prediction. A state's shares are of its weight inside VASP's PAW spheres, and another division would give other shares.", "caution": "Some of these results are doubtful; see the notes after them.", "zero_of_the_shifts": "The blank only adds HfO₂ to HfO₂, which should shift nothing, yet its vacuum step lies 0.26 ± 0.05 V from that of the stack with no layer, for an unknown cause. So the zero of these shifts is unsure by about that much, and those from the blank were mostly more negative than the measured ones.", "threshold_shift_of_all_cells_V": {"mean": -0.358, "standard_error": 0.07, "cells": 127, "mean_from_the_stack_with_no_layer": -0.099}, "r2SCAN": {"vacuum_step_hafnia_less_silica_eV": -0.539, "slab_gap_eV": 3.832, "highest_filled_state_shares": {"O": 0.9, "Si": 0.0, "Hf": 0.01, "Ho": 0.04, "Gd": 0.06}, "lowest_empty_state_shares": {"O": 0.18, "Si": 0.03, "Hf": 0.73, "Ho": 0.03, "Gd": 0.03}, "threshold_shift_V": -0.436, "largest_force_left_eV_per_angstrom": 0.519, "dopants": {"Gd": {"effective_coordination_number": 4.92, "oxygen_bond_angstrom": 2.235, "share_of_its_oxygens_on_Si": 0.29, "share_of_its_oxygens_on_Hf": 0.57}, "Ho": {"effective_coordination_number": 4.59, "oxygen_bond_angstrom": 2.196, "share_of_its_oxygens_on_Si": 0.53, "share_of_its_oxygens_on_Hf": 0.29}}, "Si_O_Si_bridges": 42, "oxygens_on_one_Si": 12, "O_O_bonds": 0}, "structure_from_the_learned_potentials": {"cell_angstrom": [10.5, 10.5, 29.0], "elements": "O O O O O O Si O Si Si Si O O O O O Si Si Si O O O O O O Si Si Si O O O Si O O O O Si O O O O Si O O O O Si Si O O Si Si O O Si O O O O O Si Si Si Si O O O Si O O O Si O O Hf O O Hf O Hf O O O Hf O Hf O O O O Hf O Hf Hf Hf Hf O O O O O O Hf O O O Hf O Hf O O O O Hf O O Hf Hf O O O Hf O O Hf O Hf O O O Hf Hf O O O Hf Hf O O O O Hf O O O Ho O O O Gd O O Gd Gd O Ho O O O Ho Ho Gd O O", "tags": "10111001101101000101001001100010000101111001000010001111001111100101010121112212222122111221211121121122211112112222121221122112211122122111222111111111111111111111", "positions_angstrom": [[7.632, 2.458, 9.787], [5.072, 6.774, 6.363], [4.895, 6.733, 9.98], [7.549, 4.402, 11.392], [2.408, 6.614, 12.1], [7.881, 7.636, 6.026], [1.552, 8.604, 6.368], [5.965, 8.864, 10.413], [4.438, 5.213, 9.522], [4.148, 9.952, 6.201], [7.109, 9.851, 10.999], [3.346, 4.688, 10.543], [2.979, 3.093, 6.27], [1.836, 2.365, 13.621], [3.766, 5.393, 8.093], [9.77, 1.144, 8.458], [4.413, 2.364, 6.502], [8.872, 9.304, 13.45], [8.202, 1.289, 8.861], [5.804, 4.366, 9.399], [1.189, 4.68, 7.852], [5.832, 3.13, 6.194], [0.398, 1.665, 11.588], [2.469, 7.542, 7.233], [9.342, 5.638, 5.305], [0.733, 2.936, 12.593], [4.833, 1.261, 11.605], [9.357, 4.074, 5.751], [6.7, 7.83, 8.217], [0.802, 9.751, 7.232], [1.289, 6.259, 9.828], [0.252, 5.694, 8.713], [4.373, 0.968, 5.653], [9.897, 6.681, 7.713], [2.63, 5.498, 5.77], [7.615, 6.737, 10.319], [3.447, 0.871, 8.655], [7.926, 9.051, 12.128], [0.607, 10.057, 9.99], [5.384, 2.764, 11.331], [9.372, 6.074, 12.181], [7.42, 2.819, 6.474], [1.883, 1.278, 8.472], [8.243, 4.427, 17.89], [0.444, 3.66, 5.664], [4.423, 2.023, 8.09], [1.805, 4.212, 6.395], [0.62, 0.262, 8.471], [6.273, 0.481, 11.755], [3.784, 10.035, 7.793], [9.432, 7.019, 6.172], [6.34, 7.835, 6.64], [4.252, 0.95, 13.077], [9.553, 5.06, 9.652], [6.345, 7.455, 9.726], [1.141, 4.195, 11.652], [8.34, 2.939, 5.065], [7.462, 1.465, 7.407], [8.014, 10.286, 14.475], [3.944, 0.715, 10.267], [7.371, 4.642, 16.498], [8.615, 5.574, 10.895], [1.988, 5.452, 11.111], [3.541, 6.37, 6.818], [8.438, 3.956, 7.15], [7.91, 10.42, 9.71], [2.795, 9.296, 5.496], [6.594, 3.461, 10.502], [5.598, 9.187, 6.076], [2.088, 9.985, 12.171], [0.24, 7.899, 5.629], [0.691, 0.048, 11.582], [7.827, 3.192, 21.916], [3.752, 1.423, 20.303], [2.389, 6.789, 19.807], [6.203, 6.946, 18.626], [7.826, 10.193, 21.917], [3.988, 1.438, 22.414], [0.971, 6.952, 18.232], [1.323, 6.687, 23.509], [7.871, 1.44, 23.874], [10.355, 6.689, 22.115], [10.354, 3.189, 22.117], [7.894, 3.169, 19.707], [2.618, 4.938, 23.885], [1.323, 3.187, 23.509], [2.91, 4.404, 15.794], [5.782, 4.516, 16.91], [9.168, 1.439, 20.284], [7.87, 4.939, 23.872], [6.578, 3.186, 23.503], [6.515, 4.717, 19.918], [9.24, 4.938, 22.401], [2.317, 3.224, 19.767], [4.985, 5.285, 18.674], [7.767, 10.431, 19.694], [0.177, 1.437, 23.929], [0.918, 10.036, 18.299], [1.292, 4.972, 19.744], [5.431, 1.436, 23.935], [6.113, 9.924, 18.756], [3.629, 6.664, 18.18], [1.324, 10.186, 23.509], [0.176, 4.938, 23.931], [2.577, 6.691, 21.928], [3.583, 10.348, 18.248], [7.732, 6.468, 19.789], [9.114, 4.913, 20.196], [4.136, 3.071, 16.3], [10.353, 10.187, 22.118], [3.772, 9.53, 15.432], [10.17, 9.998, 12.763], [5.101, 10.187, 22.122], [6.577, 6.686, 23.502], [2.618, 1.441, 23.886], [5.43, 8.436, 23.934], [5.038, 1.162, 18.657], [9.241, 1.438, 22.402], [1.293, 1.5, 19.824], [2.576, 3.192, 21.926], [7.828, 6.691, 21.916], [10.358, 5.195, 18.13], [3.648, 8.454, 20.263], [2.618, 8.44, 23.883], [3.99, 8.437, 22.412], [8.69, 8.468, 20.264], [10.297, 8.458, 18.875], [5.43, 4.937, 23.934], [7.87, 8.439, 23.871], [10.215, 1.427, 16.236], [2.382, 10.177, 19.843], [10.366, 1.308, 18.235], [0.176, 8.436, 23.931], [5.101, 3.187, 22.122], [6.515, 1.685, 19.966], [6.578, 10.186, 23.504], [9.241, 8.437, 22.401], [9.16, 7.984, 14.356], [5.724, 1.624, 16.764], [8.877, 9.789, 18.016], [5.102, 6.686, 22.12], [3.988, 4.937, 22.413], [2.576, 10.193, 21.927], [3.747, 5.012, 20.286], [8.987, 6.919, 18.218], [8.007, 1.49, 15.983], [7.675, 6.056, 15.784], [10.135, 3.517, 13.655], [0.69, 3.224, 18.056], [4.608, 8.591, 17.426], [8.322, 1.819, 18.127], [10.414, 5.14, 16.144], [1.044, 3.246, 15.594], [3.514, 8.316, 11.51], [3.911, 3.212, 18.337], [9.231, 5.466, 14.215], [2.749, 1.741, 16.044], [6.247, 8.694, 16.068], [1.118, 8.452, 20.339], [2.494, 0.35, 14.352], [5.571, 9.688, 14.232], [8.156, 8.115, 16.361], [4.895, 8.294, 12.931], [7.785, 3.556, 15.375]]}, "structure_after_r2SCAN": {"cell_angstrom": [10.5, 10.5, 29.0], "elements": "O O O O O O Si O Si Si Si O O O O O Si Si Si O O O O O O Si Si Si O O O Si O O O O Si O O O O Si O O O O Si Si O O Si Si O O Si O O O O O Si Si Si Si O O O Si O O O Si O O Hf O O Hf O Hf O O O Hf O Hf O O O O Hf O Hf Hf Hf Hf O O O O O O Hf O O O Hf O Hf O O O O Hf O O Hf Hf O O O Hf O O Hf O Hf O O O Hf Hf O O O Hf Hf O O O O Hf O O O Ho O O O Gd O O Gd Gd O Ho O O O Ho Ho Gd O O", "tags": "10111001101101000101001001100010000101111001000010001111001111100101010121112212222122111221211121121122211112112222121221122112211122122111222111111111111111111111", "positions_angstrom": [[7.678, 2.496, 9.768], [5.072, 6.774, 6.363], [4.89, 6.772, 9.952], [7.612, 4.46, 11.383], [2.395, 6.659, 12.074], [7.881, 7.636, 6.026], [1.552, 8.604, 6.368], [5.934, 8.923, 10.358], [4.476, 5.242, 9.507], [4.148, 9.952, 6.201], [7.079, 9.878, 10.98], [3.391, 4.739, 10.543], [2.979, 3.093, 6.27], [1.897, 2.502, 13.37], [3.766, 5.393, 8.093], [9.77, 1.144, 8.458], [4.413, 2.364, 6.502], [8.914, 9.424, 13.339], [8.202, 1.289, 8.861], [5.862, 4.423, 9.365], [1.189, 4.68, 7.852], [5.832, 3.13, 6.194], [0.4, 1.763, 11.402], [2.469, 7.542, 7.233], [9.342, 5.638, 5.305], [0.737, 3.039, 12.399], [4.842, 1.351, 11.56], [9.357, 4.074, 5.751], [6.7, 7.83, 8.217], [0.802, 9.751, 7.232], [1.315, 6.328, 9.761], [0.252, 5.694, 8.713], [4.373, 0.968, 5.653], [9.897, 6.681, 7.713], [2.63, 5.498, 5.77], [7.602, 6.783, 10.318], [3.447, 0.871, 8.655], [7.866, 9.079, 12.124], [0.666, 10.042, 9.959], [5.439, 2.83, 11.275], [9.503, 6.254, 12.019], [7.42, 2.819, 6.474], [1.883, 1.278, 8.472], [8.462, 4.796, 17.596], [0.444, 3.66, 5.664], [4.423, 2.023, 8.09], [1.805, 4.212, 6.395], [0.62, 0.262, 8.471], [6.267, 0.537, 11.722], [3.784, 10.035, 7.793], [9.432, 7.019, 6.172], [6.34, 7.835, 6.64], [4.263, 1.109, 13.031], [9.538, 5.066, 9.609], [6.333, 7.494, 9.726], [1.108, 4.26, 11.414], [8.34, 2.939, 5.065], [7.462, 1.465, 7.407], [8.117, 10.421, 14.39], [3.95, 0.743, 10.257], [7.561, 4.945, 16.222], [8.644, 5.644, 10.852], [2.014, 5.523, 11.042], [3.541, 6.37, 6.818], [8.438, 3.956, 7.15], [7.908, 10.434, 9.708], [2.795, 9.296, 5.496], [6.662, 3.53, 10.475], [5.598, 9.187, 6.076], [2.076, 10.131, 12.189], [0.24, 7.899, 5.629], [0.713, 0.156, 11.504], [8.059, 3.585, 21.55], [3.98, 1.836, 19.954], [2.586, 7.138, 19.474], [6.4, 7.288, 18.328], [8.058, 10.586, 21.551], [4.22, 1.831, 22.048], [1.175, 7.318, 17.924], [1.555, 7.08, 23.143], [8.102, 1.833, 23.508], [10.587, 7.082, 21.749], [10.586, 3.582, 21.751], [8.124, 3.536, 19.365], [2.849, 5.331, 23.519], [1.555, 3.58, 23.143], [3.241, 4.716, 15.289], [5.989, 4.808, 16.648], [9.388, 1.811, 19.921], [8.102, 5.332, 23.506], [6.809, 3.58, 23.137], [6.748, 5.07, 19.582], [9.472, 5.331, 22.035], [2.552, 3.581, 19.425], [5.196, 5.607, 18.375], [7.988, 10.805, 19.366], [0.409, 1.83, 23.563], [1.137, 10.404, 17.973], [1.516, 5.328, 19.413], [5.662, 1.83, 23.569], [6.338, 10.303, 18.443], [3.797, 6.916, 17.861], [1.555, 10.58, 23.143], [0.408, 5.332, 23.565], [2.808, 7.084, 21.562], [3.787, 10.763, 17.949], [7.939, 6.82, 19.465], [9.342, 5.294, 19.857], [4.399, 3.404, 15.95], [10.585, 10.58, 21.752], [3.864, 9.804, 15.299], [10.095, 10.175, 12.565], [5.333, 10.58, 21.756], [6.809, 7.079, 23.136], [2.85, 1.834, 23.52], [5.662, 8.829, 23.568], [5.259, 1.528, 18.314], [9.472, 1.831, 22.036], [1.515, 1.874, 19.484], [2.807, 3.585, 21.56], [8.06, 7.084, 21.55], [10.575, 5.559, 17.848], [3.877, 8.82, 19.85], [2.85, 8.833, 23.517], [4.221, 8.83, 22.046], [8.928, 8.854, 19.928], [10.524, 8.833, 18.551], [5.662, 5.33, 23.568], [8.101, 8.832, 23.505], [10.469, 1.709, 15.911], [2.582, 10.572, 19.504], [10.59, 1.682, 17.907], [0.408, 8.829, 23.565], [5.333, 3.58, 21.756], [6.754, 2.072, 19.581], [6.809, 10.579, 23.138], [9.473, 8.83, 22.035], [9.374, 8.162, 14.231], [5.954, 1.945, 16.411], [9.099, 10.18, 17.715], [5.334, 7.08, 21.754], [4.22, 5.33, 22.047], [2.807, 10.586, 21.561], [3.962, 5.365, 19.961], [9.212, 7.269, 17.937], [8.258, 1.818, 15.654], [7.83, 6.346, 15.492], [10.192, 3.681, 13.472], [0.902, 3.588, 17.729], [4.748, 8.885, 17.251], [8.575, 2.227, 17.749], [10.632, 5.503, 15.871], [1.308, 3.625, 15.304], [3.453, 8.424, 11.461], [4.122, 3.589, 17.987], [9.379, 5.7, 14.039], [2.978, 2.094, 15.833], [6.296, 8.858, 15.78], [1.348, 8.836, 19.999], [2.524, 0.588, 14.34], [5.6, 9.9, 14.08], [8.232, 8.414, 16.164], [4.874, 8.465, 12.849], [7.967, 3.862, 15.092]]}, "notes_on_the_results": {"known_limit": "Where our DFT code holds a lanthanide's 4f shell in the core, it uses pslibrary's PAW files with an added f projector. That projector was set by agreement with VASP, so a repeat in VASP isn't wholly independent. "}, "run_times": ["melt and quench of 2 cells with the learned potential PET-MAD, 64 runs (164 atoms): 2,110 to 5,670 s each on 4 vCPUs (AMD EPYC, Intel Xeon).", "r²SCAN relaxation in VASP, 128 runs (164 atoms): 1,532 to 10,243 s each on 16 vCPUs (AMD EPYC, Intel Xeon).", "HSE06 single point in VASP, 4 runs (164 atoms): 1,679 to 2,540 s each on 16 vCPUs (AMD EPYC, Intel Xeon)."]}